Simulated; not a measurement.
{"formula": "Fe2P", "space_group": "P-62m", "property": "the elastic constants, and the bulk, shear and Young's moduli", "method": {"name": "small strains, starting from the crystal as relaxed in revTPSS", "program": "VASP 6.6.1", "run_in": "revTPSS", "as_run": ["VASP strained the relaxed crystal, in revTPSS."], "in_general": "The cell is strained slightly along each independent direction, its atoms are relaxed, and the elastic constants are read from the stresses, in the ground state's own method and magnetic order. The moduli are Hill's means for a dense polycrystal at 0 K. They say how a perfect crystal gives at first, and nothing of when it yields or breaks. Our DFT code, VASP or ABINIT gives the forces and stresses, and our own scripts fit the constants to them. Outside our DFT code they also relax the atoms, and they correct VASP's stress for its cutoff."}, "notes": ["VASP strained the relaxed crystal, in revTPSS."], "structure": {"cell": {"a": 5.736, "c": 3.381}, "sites": [["Fe", "3f", 0.412, 0, 0], ["Fe", "3g", 0.7439, 0, 0.5], ["P", "1a", 0, 0, 0], ["P", "2d", "1/3", "2/3", 0.5]], "relaxed_in": "revTPSS", "starting_structure": "a measured one from the Crystallography Open Database"}, "values": {"bulk_modulus_in_GPa": null, "shear_modulus_in_GPa": null, "Young's_modulus_in_GPa": null}, "notes_on_the_results": {"notes": ["Stiffness: no result. A strained cell's calculation didn't finish."]}, "run_times": {"this_calculation": ["The learned potential PET-OMat, finite-difference Hessian to precondition DFT's relaxation, 3 runs (9 atoms): 10 to 11 s each on 4 vCPUs (Intel Xeon), summing to 32 s.", "VASP, revTPSS relaxation in a fixed cell for the elastic constants, 2 runs (9 atoms, 1,700 k-points, spin-polarised): 30 min (2 steps) and 39 min (9 steps) on 16 vCPUs (AMD EPYC).", "VASP, revTPSS relaxation in a fixed cell for the elastic constants, unfinished (9 atoms, 1,700 k-points, spin-polarised): 5.0 h on 32 vCPUs (AMD EPYC).", "Together these used 179 vCPU-hours."]}}